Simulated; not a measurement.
{"formula": "V(NH3)3F3", "space_group": "P2_1/c", "property": "relaxed structure and formation energy", "method": {"name": "r²SCAN+U+rVV10 (U = 1 eV on V)", "program": "dft", "known_error": "On molecular and organic crystals with hydrogen in our tests, none with a Hubbard U, it put 14 formation energies 0.1 eV per atom below their measured enthalpies, and made volumes 5% too small, on average. Its competing phases and elements may have used any of our builds. Put on one zero, their energies agreed within 0.13 meV per atom in nine of ten, but about one magnetic run in fifty ended in another state."}, "notes": ["A learned potential took the relaxation's first steps, and DFT finished it. No distortion of lower symmetry was looked for, except any that an order of spins or orbitals brings, so the crystal may be unstable against one.", "The hull is built from a list of measured and predicted phases of these elements, in the same method. Most of those were relaxed by a learned potential and then loosely by DFT, which in a few left the potential's cell as it was.", "The energies of the metals with a U, and of O₂, F₂ and Cl₂, each have a shift that is fitted to measured formation enthalpies.", "In our tests on fluorides of Cr and Co, the method favoured the metal's higher valence by about 0.2 eV per metal atom, which bears on the energy above the hull.", "The formation energy leaves out zero-point energy, which matters with so much hydrogen, and in our tests those of compounds rich in N–H bonds lay 0.06 to 0.19 eV per atom below their measured enthalpies.", "A label such as N1 counts that element's sites, in the structure's order.", "Our list of phases has no other structure of this formula, so none was compared.", "In our tests on oxides, the gap in r²SCAN with a U missed measured ones by 0.5 eV on average, and was about as often too wide as too narrow.", "r²SCAN+U+rVV10 can choose the wrong magnetic order, or give one to a crystal that really has none."], "caution": "Some of these results are doubtful; see the notes after them.", "values": {"formation_energy_eV_per_atom": -1.149, "energy_above_hull_meV_per_atom": 0, "band_gap_eV": 1.86, "gap_is_direct": false, "least_direct_gap_eV": 1.87, "density_g_per_cm3": 2.01, "volume_Å3_per_atom": 8.22, "magnetic_order": "ferromagnetic", "kind_of_order_is_decided_in_this_method": false, "net_moment_μB_per_formula_unit": 2.0, "dimensions_of_bonding": 0, "is_polar": false, "nearest_neighbours_Å": {"N–H": 1.02, "H–F": 1.86, "V–F": 1.9}, "neighbours": {"V": "3 F (2 at 1.90 and 1 at 1.91 Å) and 3 N (2 at 2.14 and 1 at 2.16 Å) [VF₃N₃ octahedron, angles 87 to 95°]", "N1, N2 and N3": "3 H at 1.02 Å and 1 V at 2.14 to 2.16 Å", "H1, H2, H4, H5, H6, H8 and H9": "1 N at 1.02 Å, facing 1 F at 1.86 to 1.95 Å (N–H···F 159 to 177°)", "H3 and H7": "1 N at 1.02 Å, facing 1 F at 2.03 to 2.20 Å (N–H···F 160 to 163°)", "F1 and F3": "3 H at 1.86 to 1.95 Å (bonded to other atoms) and 1 V at 1.90 Å", "F2": "1 V at 1.91 Å"}, "lowest_mixture_of_other_formulas": [{"formula": "(NH4)2VF5", "space_group": "Pnma", "share_of_atoms": 0.6, "formation_energy_eV_per_atom": -1.549}, {"formula": "NH3", "space_group": "P2_13", "share_of_atoms": 0.35, "formation_energy_eV_per_atom": -0.365, "structure_is_from": "the Materials Project"}, {"formula": "VN", "space_group": "Immm", "share_of_atoms": 0.05, "formation_energy_eV_per_atom": -0.924, "structure_is_from": "the Materials Project"}], "energy_above_that_mixture_meV_per_atom": -46}, "structure": {"cell": {"a": 5.689, "b": 8.937, "c": 10.354, "beta": 89.26}, "sites": [["V", "4e", 0.2398, 0.2186, 0.2321], ["N", "4e", 0.0053, 0.6111, 0.1397], ["N", "4e", 0.2549, 0.0185, 0.1148], ["N", "4e", 0.4876, 0.173, 0.6056], ["H", "4e", 0.0017, 0.1554, 0.4512], ["H", "4e", 0.0192, -0.0016, 0.3682], ["H", "4e", 0.1112, 0.5472, 0.6329], ["H", "4e", 0.174, 0.6244, 0.1704], ["H", "4e", 0.2523, 0.0447, 0.0186], ["H", "4e", 0.3455, 0.7115, 0.8803], ["H", "4e", 0.4034, 0.5419, 0.6321], ["H", "4e", 0.4592, 0.18, 0.5086], ["H", "4e", 0.4912, 0.0613, 0.6272], ["F", "4e", 0.0136, 0.7195, 0.8733], ["F", "4e", 0.2288, 0.1079, 0.8395], ["F", "4e", 0.4958, 0.1401, 0.3264]], "relaxed_in": "r²SCAN+U+rVV10 (U = 1 eV on V)", "before_relaxation": {"source": "a calculated one from the Materials Project", "space_group": "P2_1/c", "cell": {"a": 5.811, "b": 9.545, "c": 10.703, "beta": 90.02}, "sites": [["V", "4e", 0.238, 0.232, 0.2415], ["N", "4e", 0.0122, 0.628, 0.1384], ["N", "4e", 0.2482, 0.0474, 0.1218], ["N", "4e", 0.4898, 0.1655, 0.6202], ["H", "4e", 0.0016, 0.1623, 0.4525], ["H", "4e", 0.0075, 0.0208, 0.3638], ["H", "4e", 0.1092, 0.5164, 0.6396], ["H", "4e", 0.1803, 0.6449, 0.1645], ["H", "4e", 0.243, 0.0721, 0.028], ["H", "4e", 0.3431, 0.6985, 0.8665], ["H", "4e", 0.3959, 0.5084, 0.6381], ["H", "4e", 0.4596, 0.1748, 0.5259], ["H", "4e", 0.4904, 0.0593, 0.6379], ["F", "4e", 0.0049, 0.6959, 0.866], ["F", "4e", 0.2276, 0.1063, 0.8521], ["F", "4e", 0.4836, 0.1427, 0.3361]]}}, "notes_on_the_results": {"notes": ["Another state ties with parallel spins, which are shown by convention.", "The lowest orders that were compared lie within 1 meV per magnetic atom of each other, so in this method the crystal would order only below about 10 K, if at all, unless other pairs of spins couple more strongly.", "The strongest bonds, judged by their lengths, form separate VN₃H₉F₃ groups, and the shortest contact between those is H–F at 1.86 Å. Between atoms other than H it is N–F at 2.88 Å.", "The formation energy is relative to V's fitted energy, N₂ molecules, H₂ molecules and F₂'s fitted energy.", "The relaxed crystal is itself among the listed phases, one from the Materials Project, and the Materials Project or the COD lists a sample in its space group.", "The magnetic order is undecided, since the lowest states are too close to rank with confidence.", "The gap depends on the order: in r²SCAN+U+rVV10 and on the same k-points, another state, with opposed spins and no net moment, has a gap that is 0.09 eV wider.", "Occupations of the d shells' natural orbitals, out of 1 for each spin, with U = 1 eV on V: V, majority 0.99 × 2, 0.25, 0.23, 0.11 and minority 0.22, 0.20, 0.09, 0.05, 0.04.", "The electrons with a U may settle in several states, and this is the lowest that a search found in this cell.", "The band gap is indirect, from the zone-boundary point k = (0.5, 0, 0) to Γ. Both edges of the gap belong to the majority spin. The least direct gap within one spin lies at the zone-boundary point k = (0.5, 0, 0). Here k is in the reciprocal axes of the conventional cell."]}, "run_times": {"relaxation_and_ground_state": ["The learned potential PET-OMat, first guess at the structure, which DFT may not use (64 atoms): 22 s on 4 vCPUs (AMD EPYC).", "r²SCAN+U+rVV10 single point, 20 runs: from 10 s (64 atoms, 24 k-points, light settings) to 57 s (64 atoms, 24 k-points, spin-polarised, light settings) on 16 vCPUs, summing to 6.8 min.", "r²SCAN+U+rVV10 search for the lowest filling of the orbitals, 2 runs (64 atoms, spin-polarised, light settings): 25 s (6 k-points) and 50 s (4 k-points) on 16 vCPUs (AMD EPYC).", "r²SCAN+U+rVV10 relaxation, 5 runs (spin-polarised): from 34 s to 3.1 min (both of those: 64 atoms, 96 k-points, 2 steps) on 16 vCPUs, summing to 8.4 min.", "r²SCAN+U+rVV10 single point with band energies, 2 runs (64 atoms, 96 k-points, spin-polarised): 33 s (bands at 10 k-points) and 41 s (bands at 54 k-points) on 16 vCPUs (AMD EPYC).", "Together these used 4.7 vCPU-hours."]}}